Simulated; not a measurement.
{"formula": "Rb2ThI2Cl4", "space_group": "I4/mmm", "property": "refractive index and optical absorption", "method": {"name": "r²SCAN with spin–orbit coupling, by independent particles, with the shift that would give HSE06's gap without the coupling, and without excitons, local fields or phonons", "program": "dft", "known_error": "In our tests it missed 15 measured gaps of compounds of Tl, Pb or Bi by 0.4 eV on average, mostly too low, and eight refractive indices were 4% too high."}, "notes": ["Each transition is smeared by 0.1 eV, which limits how well an onset is placed.", "The onsets rest on HSE06's gap, which is too narrow in such halides, and leave out excitons, which lower a real edge and so take back part of that error. In our tests on five, that gap lay from 1.5 eV under the measured edge of absorption to 0.3 above it.", "The remaining notes are on the crystal's structure and ground state.", "The gap of a halide in r²SCAN+rVV10 is typically 25 to 35% too narrow, by our tests.", "With spin–orbit coupling a gap in r²SCAN+rVV10 is usually too narrow, so it needn't be nearer the real one than the gap without."], "values": {"refractive_index_at_long_wavelengths": 1.78, "electronic_permittivity": 3.17, "refractive_index_at_589_nm": 1.82, "refractive_index_at_589_nm_by_polarisation": {"across c": 1.8, "along c": 1.87}, "birefringence_at_long_wavelengths": 0.06, "birefringence_at_589_nm": 0.073, "abbe_number": 28, "onset_of_direct_absorption_at_1_per_μm_eV": 4.91, "onset_above_band_gap_eV": 0.12, "onset_of_direct_absorption_at_10_per_μm_eV": 5.21, "direct_absorption_at_589_nm_per_μm": 0, "efficiency_of_an_ideal_solar_cell_0.5_μm_thick_by_direct_absorption_percent": 0.0}, "structure": {"cell": {"a": 7.61, "c": 11.482}, "sites": [["Rb", "4d", 0, 0.5, 0.25], ["Th", "2a", 0, 0, 0], ["I", "4e", 0, 0, 0.2691], ["Cl", "8h", 0.2469, 0.2469, 0]], "relaxed_in": "r²SCAN+rVV10", "starting_structure": "a calculated one from the Alexandria database"}, "ground_state": {"method": "r²SCAN+rVV10", "program": "dft", "energy_above_hull_meV_per_atom": 60, "magnetic_order": "none"}, "notes_on_the_results": {"notes": ["Every transition is moved up by 0.70 eV, which without the coupling would make the least direct gap 5.04 eV, as in HSE06. The coupling narrows r²SCAN's least direct gap by 0.25 eV, to 4.09 eV, which the shift makes 4.79 eV. It narrows r²SCAN's band gap by 0.25 eV, and the same change turns the 5.04 eV in HSE06 into 4.79 eV.", "Some polarisation reaches 1 per μm at 4.83 eV, and at 4.98 eV all of them do, a spread of 0.15 eV. By axis, it is first reached at 4.98 eV across c and 4.83 eV along c.", "Up to 12 eV, the mean ε₂, smoothed by 0.1 eV, has peaks of 3.0 at 5.7 eV, 5.1 at 7.7 eV and 2.9 at 11.1 eV.", "Without the coupling, by the same functional and shift, absorption would reach 1 per μm at 5.18 eV, which is 0.14 eV above its band gap of 5.04 eV; the index at 589 nm would be 1.82; the Abbe number would be 28.8; a film's efficiency would be 0.0%."]}, "run_times": {"this_property": ["r²SCAN single point, 2 runs (9 atoms): 11 s (3×3×3 k-mesh) and 15 s (5×5×5 k-mesh) on 4 vCPUs (Intel Xeon).", "r²SCAN single point with band energies, 2 runs (9 atoms, 3×3×3 k-mesh): 8 s (bands at 3 k-points) and 25 s (bands at 42 k-points) on 4 vCPUs (Intel Xeon).", "HSE06 single point with band energies (9 atoms, 16 k-points, bands at 2 k-points): 11 s on 16 vCPUs (Intel Xeon).", "r²SCAN+SOC single point with band energies (9 atoms, 3×3×3 k-mesh, with a search for the band edges over many further k-points): 14 s on 16 vCPUs (Intel Xeon).", "r²SCAN+SOC single point with independent-particle optics (9 atoms, 75 k-points, 4,800-point k-mesh for the optics, 230 bands): 14 min on 16 vCPUs (Intel Xeon).", "r²SCAN single point with independent-particle optics (9 atoms, 75 k-points, 4,800-point k-mesh for the optics, 115 bands): 62 s on 16 vCPUs (Intel Xeon).", "r²SCAN single point with independent-particle optics (9 atoms, 75 k-points, 115 bands, k·p interpolation between the k-points): 2.0 min on 4 vCPUs (Intel Xeon).", "Together these used 4.3 vCPU-hours."]}}